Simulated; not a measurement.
{"formula": "Mg2PtGa3", "space_group": "P6_3/mmc", "property": "plasma frequency and Fermi velocity", "method": {"name": "r²SCAN", "program": "The DFT code and BoltzTraP2 26.3.1", "known_error": "In our tests on 28 metals, its plasma frequencies missed the measured ones by 13% in the median and were mostly too high, most of all in the magnets Fe and FeSn, at 1.7 and 2.6 times the measured."}, "notes": ["BoltzTraP2 interpolated the bands from 216 irreducible k-points. The sums over the Fermi surface are at 300 K, without spin–orbit coupling. The plasma frequency is Drude's, unscreened. All electrons are taken to have one mean free path λ, which isn't calculated. Correlations that make electrons heavier are left out."], "structure": {"cell": {"a": 5.214, "c": 8.487}, "sites": [["Mg", "4f", "1/3", "2/3", 0.0616], ["Pt", "2a", 0, 0, 0], ["Ga", "6h", 0.83, 0.66, 0.25]], "relaxed_in": "r²SCAN", "starting_structure": "a calculated one from the Alexandria database"}, "values": {"plasma_frequency_eV": 5.31, "rms_fermi_velocity_1e5_m_per_s": 9.47, "resistivity_times_mean_free_path_1e-16_ohm_m2": 17.5, "lowest_plasma_frequency_eV": 5.25, "highest_plasma_frequency_eV": 5.34, "resistivity_times_mean_free_path_along_best_axis_1e-16_ohm_m2": 16.5, "resistivity_times_mean_free_path_along_worst_axis_1e-16_ohm_m2": 18.0}, "ground_state": {"method": "r²SCAN", "program": "dft", "energy_above_hull_meV_per_atom": 17, "magnetic_order": "none"}, "notes_on_the_results": {"notes": ["The plasma frequency is 5.34 eV in the ab plane and 5.25 along c, with a root mean square of 5.31. On their own k-mesh, these sums have 0.20 states per eV and atom at the Fermi level.", "The resistivity times λ is 18.0 × 10⁻¹⁶ Ω m² in the ab plane and 16.5 along c, with a harmonic mean of 17.5."]}, "run_times": {"this_property": ["r²SCAN single point with band energies (12 atoms, 320 k-points, bands at 48 k-points): 16 s on 4 vCPUs (AMD EPYC).", "r²SCAN single point with band energies, 4 runs (12 atoms, 320 k-points): from 10 s (bands at 105 k-points) to 19 s (bands at 320 k-points) on 16 vCPUs (AMD EPYC), summing to 57 s.", "BoltzTraP2, band interpolation and Boltzmann transport, 3 runs (12 atoms): from 15 s (7 bands, 48 irreducible k-points) to 19 s (7 bands, 216 irreducible k-points) on 4 vCPUs (Intel Xeon), summing to 49 s.", "Together these used 20 vCPU-minutes."]}}